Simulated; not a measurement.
{"formula": "CrUSe4", "space_group": "P2/m", "property": "magnetic ordering temperature, exchange couplings and magnons", "method": {"name": "r²SCAN+rVV10 fit to collinear orders' energies, with a classical Monte Carlo", "program": "The DFT code and UppASD 6.0.2", "known_error": "On insulators in our tests, it came within a quarter of the measured ordering temperature for 8 of 17, and was mostly too high."}, "notes": ["The Curie–Weiss temperature is much rougher than an ordering temperature, and can have the wrong sign where couplings compete.", "For Cr, Mn, Fe and Ni, r²SCAN's couplings are about 1.2 to 2.2 times too strong (judging by Alaei et al., arXiv:2504.15764). Classical spins order too low, which partly hides that in the temperature.", "The remaining notes are on the crystal's structure and ground state.", "A partly filled 5f shell has several states in r²SCAN, and a calculation can end in one that is up to 0.1 eV per atom above the lowest, with another gap and another ranking of the magnetic orders.", "The ground state's moments on uranium are the spins alone, without the orbital moments that spin–orbit coupling brings. The real moments on uranium, and their order, may be quite different, or they may vanish.", "r²SCAN puts the filled 5f levels of uranium too high and the empty ones too low, so the real gap may be much wider than r²SCAN's.", "With spin–orbit coupling a gap in r²SCAN+rVV10 is usually too narrow, so it needn't be nearer the real one than the gap without.", "r²SCAN+rVV10 can choose the wrong magnetic order, or give one to a crystal that really has none."], "caution": "Some of these results are doubtful; see the notes after them.", "structure": {"cell": {"a": 6.404, "b": 3.907, "c": 6.531, "beta": 107.46}, "sites": [["Cr", "1a", 0, 0, 0], ["U", "1e", 0.5, 0.5, 0], ["Se", "2m", 0.2379, 0, 0.7494], ["Se", "2n", 0.2138, 0.5, 0.2328]], "relaxed_in": "r²SCAN+rVV10", "starting_structure": "a calculated one from the Alexandria database"}, "values": {"neel_temperature_K": null}, "ground_state": {"method": "r²SCAN+rVV10", "program": "dft", "energy_above_hull_meV_per_atom": 56, "magnetic_order": "antiferromagnetic"}, "notes_on_the_results": {"notes": ["Those differ slightly, which adds to the error of any difference between the runs, and can by itself fail a check.", "The fit is too poor for any of the figures below to be given as a value. Such a misfit comes from couplings of more than two spins, from orbitals that are filled differently in different orders, or from longer couplings than could be fitted.", "The couplings are from the energies of collinear orders, with the relaxed crystal held. 27 runs were made, in cells of up to 24 atoms, of which 1 is left out, for moments that changed their sizes or directions. The k-meshes have 32 to 120 points.", "They are fitted to E = −Σ J e·e over pairs of unit vectors, so a positive J favours parallel spins. There are 7 couplings, out to 6.5 Å, which take in those of longer bonds. Of the couplings, 6 are too small to tell from none, and taken as none. The fit misses the energies by 13 meV per spin, where those energies span 91 meV per spin. The spins are Cr 2.7 and U 1.3 μB, as their shares of the net moment when all are parallel. Spin–orbit coupling is left out, and the functional describes the f moments of U badly, so what follows may be far from the truth.", "The chief couplings in meV, each with the first atom's number of such neighbours: Cr–U +19.2 (4 at 3.75 Å).", "All of one atom's couplings add up to: Cr +77.0, U +77.0 meV.", "In the model this order is stable against every small turn, so no spiral, canting or other order lies lower.", "In a classical Monte Carlo (UppASD) it orders at 127 K, against 298 K in mean field. In one direction its order has next to no stiffness, since its layers or chains are hardly coupled or since couplings cancel, and a lone layer or chain of such spins never quite orders. So the Monte Carlo's figure is only an estimate: the temperature at which the order spreads across the finite sample that was simulated, or across one of its layers. Whether and where the real crystal orders would depend on its anisotropy and on quantum fluctuations, which are left out. The Curie–Weiss temperature is +239 K for these classical spins.", "Magnons, by UppASD's linear spin-wave theory without anisotropy: their band is 173 meV wide, and a softer mode lies below the long waves, so no speed is given for them.", "With the same couplings, quantum spins that all had one S would have mean-field and Curie–Weiss temperatures (S + 1)/S times as large as these classical ones. But the model's moments differ in size, and if the real spins do too, no such factor holds.", "The remaining notes are on the crystal's structure and ground state.", "Another structure of this formula, one from Alexandria in space group P2/m too but with its atoms arranged differently, lies 5 meV per atom below the crystal."]}, "run_times": {"this_property": ["r²SCAN+rVV10 single point, 23 runs (spin-polarised): from 8 s (12 atoms, 70 k-points) to 62 s (24 atoms, 36 k-points) on 16 vCPUs (Intel Xeon), summing to 8.8 min.", "r²SCAN+rVV10 single point, 2 runs (6 atoms, 120 k-points, spin-polarised): 51 to 54 s each on 4 vCPUs (Intel Xeon).", "r²SCAN+rVV10 single point, 2 runs (12 atoms, spin-polarised): 36 s (60 k-points) and 53 s (4×4×4 k-mesh) on 16 vCPUs (Intel Xeon).", "UppASD, classical Heisenberg Monte Carlo temperature scan with the model's ground state and spin waves (4 spins and 8 couplings per cell, supercells of some thousands of spins): 34 s on 16 vCPUs (AMD EPYC).", "Together these used 3.0 vCPU-hours."]}}